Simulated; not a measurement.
{"formula": "FeCoNi2", "space_group": "I4/mmm", "property": "magnetocrystalline anisotropy and orbital moments", "method": {"name": "r²SCAN with spin–orbit coupling, in the projected form, by second variation, summed by tetrahedra", "program": "dft", "known_error": "On 20 ferromagnetic metals in our tests, given their measured structures and orders, it had the measured easy direction for 16 and the anisotropy constant within a factor of two for 10, but another order can reverse its sign. r²SCAN has no unique form for spins that can tilt. On 60 random magnets with small cells, in the DFT code but with smearing, older PAW data and coarser k-meshes, the spin–orbit part in its multicollinear form, which we trust less, differed from the projected form's by a median of 21%, and had the other sign for 6. In the projected form, second variation came within 10% of self-consistent runs for 56 of the 58 of those that had both."}, "notes": ["The anisotropy field is 2K/M, the magnetic hardness is √(K/μ₀M²), and the bound on the energy product is for a coercivity as large as that field.", "The anisotropy is for 0 K, and includes the dipolar energy. We haven't tested the orbital moments against measurements.", "The remaining notes are on the crystal's structure and ground state.", "r²SCAN puts the magnetic metals Cr, Fe and Co too low in energy beside many of their compounds, so one that has been made can seem unstable, most of all where that element is among its competing phases.", "r²SCAN can give a metal moments that are too large, or that the real one lacks, and can choose the wrong order."], "structure": {"cell": {"a": 3.484, "c": 7.164}, "sites": [["Fe", "2a", 0, 0, 0], ["Co", "2b", 0, 0, 0.5], ["Ni", "4d", 0, 0.5, 0.25]], "relaxed_in": "r²SCAN", "starting_structure": "a calculated one from the Alexandria database"}, "values": {"anisotropy_constant_MJ_per_m3": 0.56, "anisotropy_energy_meV_per_magnetic_atom": 0.038, "easy_axis": "c", "direction_is_clear_of_the_k_point_error": true, "anisotropy_field_T": 0.88, "magnetic_hardness_parameter": 0.53, "bound_on_the_energy_product_kJ_per_m3": 502, "spin_magnetisation_T": 1.59, "orbital_moments_μB": {"spins along c": {"Fe": 0.05, "Co": 0.073, "Ni": 0.041}, "spins along a": {"Fe": 0.051, "Co": 0.07, "Ni": 0.037}}}, "measured": ["Measured on Fe0.25Co0.25Ni0.5 (alloy, Fm-3m): magnetic anisotropy constant 0.0004 MJ/m³ (293 K, K1; composition in %)."], "ground_state": {"method": "r²SCAN", "program": "dft", "energy_above_hull_meV_per_atom": 27, "magnetic_order": "ferromagnetic"}, "notes_on_the_results": {"notes": ["Spin–orbit coupling is added to the collinear state by second variation. In r²SCAN the spin moments within atomic spheres are Fe 3.02, Co 1.87, Ni 0.73 μB. The magnetic atoms are taken to be those of Fe, Co and Ni.", "The easy axis is c. Spins at right angles to it, along a, cost 0.0379 meV per magnetic atom more, so K = 0.56 MJ/m³, to within about 0.04 from the k-points and how they are summed.", "In meV per magnetic atom, the energy along a less that along c is made of +0.044 from spin–orbit coupling in second variation with smearing, +0.005 from removing the smearing and −0.012 from the dipolar fields between the atoms (without a sample's shape). Half the change in each element's spin–orbit energy is Fe −0.013, Co +0.009, Ni +0.048. That splits what two elements cause together equally between them, and would add up to the first part if second order were exact.", "Orbital moments are means over a site's atoms, projected on orthogonalised (Löwdin) atomic orbitals, in second variation, and positive where parallel to the atom's spin.", "The dipolar part is summed over the spin density of the run without spin–orbit coupling. It leaves out each atom's field on itself, taking an atom to be all the points that lie nearest to it.", "In its projected form, r²SCAN sees the spin density only along the direction that is being tested, so a tilt of the spins away from that direction has no exchange field.", "The finest k-mesh has 6,912 points. The directions' energies are summed on it by tetrahedra, which have no smearing but converge more slowly with the k-mesh. The density, the spin and orbital moments and the elements' shares have a Gaussian smearing of 0.1 eV. The PAW data and the cutoff, of 561 eV, are the defaults of the DFT code."]}, "run_times": {"this_property": ["r²SCAN single point (4 atoms, 864 k-points, spin-polarised): 8 s on 4 vCPUs (Intel Xeon).", "NumPy and SciPy, dipolar sum over the spin density: 1 s on 4 vCPUs (Intel Xeon).", "r²SCAN single point with force-theorem magnetic anisotropy, continued from the converged state (4 atoms, 864 k-points, 6,912-point k-mesh for the non-self-consistent bands, spin-polarised): 58 s on 4 vCPUs (Intel Xeon).", "Together these used 4.5 vCPU-minutes."]}}